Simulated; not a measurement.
{"material": "amorphous SiO₂/largely crystalline HfO₂ with an oxide layer of 50% Lu and 50% Yb", "family": "dipole layers between amorphous silica and largely crystalline hafnia", "design": {"dopant": "Lu", "codopant": "Yb", "share": 50}, "added_cations_1e14_per_cm2": {"Lu": 3.63, "Yb": 3.63}, "method": "Learned potentials made this structure. NEP89 quenched the two films, and PET-MAD relaxed them, and then, with every mass set to 25 u, melted the middle of the stack at 5000 K, held it at 3200 K for 4.5 ps, cooled it to 1400 K in 9 ps and then to 100 K, and relaxed it. r²SCAN in VASP at 420 eV (PAW, Γ point, dipole correction) then relaxed it for up to 12 steps, towards 0.12 eV/Å. Atoms tagged 0 stayed where the potentials put them, and those tagged 2 moved as one body. A threshold shift is the vacuum step of a blank, which is the same stack with a layer of HfO₂, less this stack's. The learned potential is poor for open 4f shells, so it melted Lu in place of Yb, and only the DFT relaxation tells the two apart. There Yb is trivalent, with its 4f electrons held in the core, so their levels are left out of the gap. Our DFT code has no PAW file of Eu, Gd or Yb with 4f in the core, so VASP calculated these cells. The undoped ones are our DFT code's.", "check_against_measurements": "This method missed its check: for six elements, differences between mean shifts were 0.32 V off, where 0.25 was allowed and predicting no change gives 0.44. That supports a large change's direction, and not its size. The other quantities are unchecked. No measured shift was compared for Lu. No measured shift was compared for Yb.", "limits": "There is no silicon channel, gate metal or fixed charge, and the layer was put at the interface by hand. The potentials have no explicit long-range electrostatics. PET-MAD's energies favour large dipoles more than r²SCAN's do, so it probably exaggerates differences between layers. The slab's free faces can set its gap. The melt's height is fixed by an assumed volume for each oxide, which the added thickness mostly repeats.", "note": "This is one small glass. Its step scatters from glass to glass by 0.6 to 1.2 V, depending on the layer, so only the mean of many is a prediction. A state's shares are of its weight inside VASP's PAW spheres, and another division would give other shares.", "zero_of_the_shifts": "The blank only adds HfO₂ to HfO₂, which should shift nothing, yet its vacuum step lies 0.26 ± 0.05 V from that of the stack with no layer, for an unknown cause. So the zero of these shifts is unsure by about that much, and those from the blank were mostly more negative than the measured ones.", "threshold_shift_of_all_cells_V": {"mean": -0.288, "standard_error": 0.083, "cells": 128, "mean_from_the_stack_with_no_layer": -0.023}, "r2SCAN": {"vacuum_step_hafnia_less_silica_eV": -2.258, "slab_gap_eV": 3.996, "highest_filled_state_shares": {"Si": 0.01, "O": 0.94, "Hf": 0.01, "Lu": 0.0, "Yb": 0.04}, "lowest_empty_state_shares": {"Si": 0.0, "O": 0.15, "Hf": 0.84, "Lu": 0.0, "Yb": 0.0}, "threshold_shift_V": 1.406, "largest_force_left_eV_per_angstrom": 0.224, "dopants": {"Lu": {"effective_coordination_number": 4.82, "oxygen_bond_angstrom": 2.163, "share_of_its_oxygens_on_Si": 0.53, "share_of_its_oxygens_on_Hf": 0.35}, "Yb": {"effective_coordination_number": 5.23, "oxygen_bond_angstrom": 2.211, "share_of_its_oxygens_on_Si": 0.62, "share_of_its_oxygens_on_Hf": 0.33}}, "Si_O_Si_bridges": 40, "oxygens_on_one_Si": 16, "O_O_bonds": 0}, "structure_from_the_learned_potentials": {"cell_angstrom": [10.5, 10.5, 29.0], "elements": "Si O Si O O O O O O Si O O O O Si Si O Si O Si O O O O Si O Si Si O O Si O O Si Si Si O O O Si O Si O O O Si Si Si Si O O O O O O O O O O O Si Si O O Si O O Si O O O O O O O Hf Hf O O Hf O O O Hf O O Hf O Hf O O Hf O Hf O O Hf Hf O O Hf O O Hf O O O O Hf Hf Hf O O O O O Hf O Hf O O O O O O O O Hf Hf O O O Hf Hf Hf O O O O O O Hf Hf O O Lu Lu Lu O O O O Yb O O Yb Yb O O O Yb Lu O O", "tags": "00010100001101010001111001111001111101100101001000011001000111011110001111212111112121212121211111221211212122221112212222211211122122121222122211111111111111111111", "positions_angstrom": [[9.522, 5.212, 6.337], [1.116, 10.161, 7.547], [8.882, 2.516, 6.33], [0.289, 7.333, 13.545], [2.77, 6.05, 5.504], [0.412, 5.066, 11.922], [8.828, 3.955, 5.553], [6.67, 3.954, 8.903], [2.35, 8.626, 5.622], [1.227, 9.735, 5.958], [8.614, 6.294, 12.412], [1.44, 0.178, 13.856], [7.623, 1.512, 6.063], [4.302, 8.508, 9.781], [9.323, 7.994, 6.276], [3.224, 4.547, 9.101], [2.025, 3.406, 5.242], [4.542, 7.228, 8.787], [2.175, 1.933, 7.292], [2.846, 9.236, 10.127], [8.469, 0.867, 10.509], [0.175, 1.196, 9.119], [1.67, 8.371, 9.406], [5.944, 7.46, 7.969], [6.15, 8.318, 6.589], [2.656, 9.193, 11.688], [8.135, 1.385, 14.911], [0.108, 8.052, 9.223], [2.764, 0.287, 9.47], [8.635, 5.38, 7.704], [1.447, 2.0, 5.835], [6.053, 6.893, 12.906], [5.864, 2.056, 10.891], [7.112, 5.716, 12.607], [0.934, 1.024, 15.08], [6.685, 9.327, 16.22], [1.71, 0.561, 5.114], [4.143, 3.244, 9.446], [4.092, 8.113, 14.245], [3.375, 7.465, 6.072], [9.518, 6.581, 5.494], [0.234, 5.1, 10.311], [7.717, 8.217, 6.169], [4.18, 5.821, 9.499], [3.365, 7.484, 7.698], [2.111, 4.739, 6.218], [10.098, 5.959, 13.006], [8.258, 4.146, 8.68], [6.875, 0.624, 7.229], [3.033, 4.495, 7.514], [9.944, 7.774, 7.782], [7.384, 1.553, 13.461], [7.894, 2.697, 15.809], [5.924, 9.937, 6.681], [8.842, 2.826, 7.928], [9.747, 9.282, 9.806], [4.935, 7.755, 5.617], [0.576, 4.932, 6.716], [10.242, 9.147, 5.588], [10.433, 6.644, 9.982], [9.279, 0.266, 9.29], [5.685, 2.687, 9.369], [5.98, 1.523, 8.221], [6.45, 4.734, 11.54], [5.628, 8.214, 13.71], [9.358, 4.296, 9.912], [5.137, 9.731, 16.54], [1.67, 0.915, 8.445], [10.326, 1.927, 5.958], [8.086, 10.448, 8.074], [1.71, 4.578, 9.747], [10.092, 5.085, 14.374], [5.98, 9.494, 12.846], [10.243, 6.53, 18.173], [1.412, 4.693, 23.881], [1.343, 10.438, 18.372], [8.417, 6.138, 22.351], [10.041, 1.26, 18.239], [7.283, 8.925, 17.687], [10.193, 7.856, 19.744], [8.349, 3.668, 19.887], [1.391, 1.184, 20.131], [6.66, 2.302, 21.875], [10.139, 2.577, 19.756], [1.405, 2.25, 23.818], [1.816, 7.871, 15.705], [3.16, 3.545, 23.457], [1.41, 6.447, 20.195], [6.662, 3.552, 23.462], [4.884, 3.686, 19.96], [4.915, 9.944, 23.878], [3.135, 2.565, 19.762], [10.159, 7.545, 21.86], [3.128, 7.879, 19.79], [6.626, 1.0, 18.312], [1.413, 8.973, 19.974], [8.486, 10.438, 18.579], [4.752, 0.018, 18.428], [6.665, 10.272, 22.064], [8.418, 9.95, 23.875], [6.616, 2.526, 19.717], [3.165, 5.016, 22.066], [3.133, 6.541, 18.284], [6.731, 7.78, 19.763], [10.161, 10.271, 22.054], [6.552, 3.92, 18.068], [3.16, 2.295, 21.87], [1.344, 5.117, 16.418], [4.915, 0.887, 22.355], [10.165, 8.799, 23.444], [1.412, 0.884, 22.343], [10.154, 2.299, 21.864], [3.175, 1.253, 18.206], [1.41, 3.712, 19.954], [8.472, 6.449, 20.166], [8.413, 2.257, 23.827], [4.915, 6.134, 22.354], [8.398, 1.176, 20.225], [3.166, 8.797, 23.448], [6.675, 7.55, 21.869], [3.168, 7.544, 21.865], [3.167, 10.268, 22.057], [4.909, 4.696, 23.886], [5.048, 8.951, 19.686], [4.893, 6.464, 20.23], [1.414, 7.502, 23.813], [4.834, 3.387, 14.704], [1.397, 5.172, 18.511], [8.393, 5.189, 18.475], [8.424, 7.506, 23.826], [6.664, 5.023, 22.072], [7.683, 0.018, 15.697], [8.413, 0.891, 22.349], [1.414, 6.13, 22.347], [4.886, 5.218, 18.556], [4.908, 2.252, 23.831], [10.163, 3.941, 18.139], [4.92, 7.503, 23.824], [8.414, 4.7, 23.882], [10.164, 5.017, 22.061], [8.378, 8.996, 20.015], [6.67, 8.8, 23.454], [10.16, 3.546, 23.453], [1.416, 9.944, 23.868], [1.209, 0.207, 16.43], [6.533, 4.446, 15.85], [6.923, 0.409, 11.697], [0.079, 6.736, 15.815], [4.678, 5.558, 16.47], [7.172, 4.691, 13.887], [1.465, 2.568, 15.336], [6.631, 6.4, 18.334], [3.722, 7.762, 16.384], [3.089, 9.18, 18.108], [4.861, 1.173, 20.205], [2.012, 8.723, 13.575], [9.985, 3.608, 15.885], [6.57, 8.149, 15.119], [3.161, 3.936, 18.079], [10.138, 9.228, 18.188], [5.946, 3.213, 12.88], [3.123, 3.862, 15.893], [8.534, 5.298, 16.479], [9.784, 1.413, 14.869]]}, "structure_after_r2SCAN": {"cell_angstrom": [10.5, 10.5, 29.0], "elements": "Si O Si O O O O O O Si O O O O Si Si O Si O Si O O O O Si O Si Si O O Si O O Si Si Si O O O Si O Si O O O Si Si Si Si O O O O O O O O O O O Si Si O O Si O O Si O O O O O O O Hf Hf O O Hf O O O Hf O O Hf O Hf O O Hf O Hf O O Hf Hf O O Hf O O Hf O O O O Hf Hf Hf O O O O O Hf O Hf O O O O O O O O Hf Hf O O O Hf Hf Hf O O O O O O Hf Hf O O Lu Lu Lu O O O O Yb O O Yb Yb O O O Yb Lu O O", "tags": "00010100001101010001111001111001111101100101001000011001000111011110001111212111112121212121211111221211212122221112212222211211122122121222122211111111111111111111", "positions_angstrom": [[9.522, 5.212, 6.337], [1.116, 10.161, 7.547], [8.882, 2.516, 6.33], [0.168, 7.55, 13.437], [2.77, 6.05, 5.504], [0.332, 5.172, 11.955], [8.828, 3.955, 5.553], [6.67, 3.954, 8.903], [2.35, 8.626, 5.622], [1.227, 9.735, 5.958], [8.493, 6.442, 12.319], [1.28, 0.536, 13.805], [7.623, 1.512, 6.063], [4.289, 8.503, 9.789], [9.323, 7.994, 6.276], [3.204, 4.555, 9.102], [2.025, 3.406, 5.242], [4.542, 7.228, 8.787], [2.175, 1.933, 7.292], [2.855, 9.268, 10.116], [8.46, 0.917, 10.498], [0.18, 1.194, 9.121], [1.66, 8.399, 9.435], [5.944, 7.46, 7.969], [6.15, 8.318, 6.589], [2.657, 9.329, 11.68], [7.971, 1.746, 14.94], [0.099, 8.074, 9.222], [2.794, 0.304, 9.444], [8.635, 5.38, 7.704], [1.447, 2.0, 5.835], [5.994, 7.147, 13.006], [5.865, 2.195, 10.907], [6.973, 5.928, 12.59], [0.773, 1.382, 15.042], [6.479, 9.719, 16.24], [1.71, 0.561, 5.114], [4.121, 3.244, 9.426], [3.96, 8.432, 14.232], [3.375, 7.465, 6.072], [9.518, 6.581, 5.494], [0.214, 5.124, 10.327], [7.717, 8.217, 6.169], [4.161, 5.825, 9.494], [3.365, 7.484, 7.698], [2.111, 4.739, 6.218], [9.979, 6.147, 12.942], [8.258, 4.146, 8.68], [6.875, 0.624, 7.229], [3.033, 4.495, 7.514], [9.944, 7.774, 7.782], [7.232, 1.846, 13.488], [7.707, 3.062, 15.825], [5.924, 9.937, 6.681], [8.842, 2.826, 7.928], [9.731, 9.3, 9.814], [4.935, 7.755, 5.617], [0.576, 4.932, 6.716], [10.242, 9.147, 5.588], [10.424, 6.662, 9.971], [9.271, 0.283, 9.288], [5.668, 2.708, 9.344], [5.98, 1.523, 8.221], [6.213, 4.982, 11.548], [5.513, 8.497, 13.728], [9.347, 4.303, 9.926], [4.936, 10.16, 16.516], [1.67, 0.915, 8.445], [10.326, 1.927, 5.958], [8.086, 10.448, 8.074], [1.702, 4.588, 9.793], [9.917, 5.368, 14.366], [5.922, 9.758, 12.858], [10.04, 6.985, 18.096], [1.176, 5.21, 23.812], [1.118, 10.881, 18.335], [8.181, 6.656, 22.281], [9.822, 1.731, 18.18], [7.042, 9.341, 17.729], [9.96, 8.32, 19.675], [8.117, 4.139, 19.82], [1.154, 1.66, 20.082], [6.424, 2.82, 21.806], [9.916, 3.045, 19.698], [1.169, 2.767, 23.749], [1.617, 8.214, 15.631], [2.925, 4.063, 23.388], [1.178, 6.917, 20.137], [6.426, 4.07, 23.392], [4.661, 4.152, 19.91], [4.679, 10.461, 23.808], [2.909, 3.027, 19.7], [9.923, 8.062, 21.79], [2.91, 8.332, 19.727], [6.389, 1.437, 18.294], [1.189, 9.429, 19.903], [8.259, 10.904, 18.545], [4.514, 0.467, 18.389], [6.429, 10.79, 21.995], [8.182, 10.468, 23.806], [6.39, 2.997, 19.652], [2.929, 5.534, 21.996], [2.919, 6.97, 18.242], [6.515, 8.26, 19.692], [9.925, 10.789, 21.984], [6.322, 4.354, 18.015], [2.924, 2.813, 21.8], [1.146, 5.488, 16.391], [4.679, 1.404, 22.286], [9.929, 9.316, 23.374], [1.177, 1.401, 22.273], [9.918, 2.816, 21.794], [2.933, 1.69, 18.165], [1.197, 4.181, 19.907], [8.256, 6.936, 20.098], [8.177, 2.774, 23.758], [4.679, 6.652, 22.285], [8.18, 1.664, 20.164], [2.93, 9.315, 23.378], [6.439, 8.068, 21.799], [2.932, 8.061, 21.796], [2.931, 10.786, 21.988], [4.673, 5.213, 23.816], [4.822, 9.412, 19.637], [4.654, 6.936, 20.17], [1.178, 8.02, 23.744], [4.653, 3.746, 14.718], [1.185, 5.625, 18.475], [8.177, 5.65, 18.421], [8.188, 8.024, 23.756], [6.428, 5.54, 22.002], [7.531, 0.392, 15.771], [8.177, 1.408, 22.28], [1.178, 6.647, 22.277], [4.675, 5.66, 18.514], [4.672, 2.77, 23.762], [9.955, 4.403, 18.123], [4.684, 8.02, 23.754], [8.178, 5.218, 23.813], [9.928, 5.534, 21.992], [8.149, 9.478, 19.986], [6.434, 9.318, 23.384], [9.924, 4.064, 23.384], [1.18, 10.461, 23.799], [1.001, 0.55, 16.392], [6.336, 4.81, 15.807], [6.938, 0.631, 11.744], [-0.09, 7.052, 15.717], [4.472, 5.945, 16.43], [7.038, 4.888, 13.859], [1.31, 2.923, 15.331], [6.404, 6.835, 18.302], [3.505, 8.162, 16.356], [2.875, 9.619, 18.064], [4.616, 1.648, 20.146], [1.851, 9.028, 13.53], [9.797, 3.946, 15.911], [6.406, 8.51, 15.175], [2.945, 4.367, 18.039], [9.894, 9.705, 18.174], [5.74, 3.453, 12.865], [2.927, 4.278, 15.857], [8.321, 5.669, 16.44], [9.618, 1.776, 14.878]]}, "run_times": ["melt and quench of 2 cells with the learned potential PET-MAD, 64 runs (164 atoms): 2,031 to 5,452 s each on 4 vCPUs (AMD EPYC, Intel Xeon).", "r²SCAN relaxation in VASP, 128 runs (164 atoms): 2,058 to 8,592 s each on 16 vCPUs (AMD EPYC, Intel Xeon).", "HSE06 single point in VASP, 4 runs (164 atoms): 1,301 to 2,022 s each on 16 vCPUs (AMD EPYC, Intel Xeon)."]}